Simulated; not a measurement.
{"formula": "La3AgAl3Ge2", "space_group": "P-62m", "property": "plasma frequency and Fermi velocity", "method": {"name": "r²SCAN", "program": "The DFT code and BoltzTraP2 26.3.1", "known_error": "In our tests on 28 metals, its plasma frequencies missed the measured ones by 13% in the median and were mostly too high, most of all in the magnets Fe and FeSn, at 1.7 and 2.6 times the measured."}, "notes": ["BoltzTraP2 interpolated the bands from 96 irreducible k-points. The sums over the Fermi surface are at 300 K, without spin–orbit coupling. The plasma frequency is Drude's, unscreened. All electrons are taken to have one mean free path λ, which isn't calculated. Correlations that make electrons heavier are left out."], "structure": {"cell": {"a": 7.363, "c": 4.479}, "sites": [["La", "3f", 0.4147, 0, 0], ["Ag", "1a", 0, 0, 0], ["Al", "3g", 0.7727, 0, 0.5], ["Ge", "2d", "1/3", "2/3", 0.5]], "relaxed_in": "r²SCAN", "starting_structure": "a calculated one from the Alexandria database"}, "values": {"plasma_frequency_eV": 2.64, "rms_fermi_velocity_1e5_m_per_s": 3.72, "resistivity_times_mean_free_path_1e-16_ohm_m2": 27.8, "lowest_plasma_frequency_eV": 2.03, "highest_plasma_frequency_eV": 2.9, "resistivity_times_mean_free_path_along_best_axis_1e-16_ohm_m2": 24.1, "resistivity_times_mean_free_path_along_worst_axis_1e-16_ohm_m2": 40.3}, "ground_state": {"method": "r²SCAN", "program": "dft", "energy_above_hull_meV_per_atom": 63, "magnetic_order": "none"}, "notes_on_the_results": {"notes": ["The plasma frequency is 2.90 eV in the ab plane and 2.03 along c, with a root mean square of 2.64. On their own k-mesh, these sums have 0.45 states per eV and atom at the Fermi level.", "The resistivity times λ is 24.1 × 10⁻¹⁶ Ω m² in the ab plane and 40.3 along c, with a harmonic mean of 27.8."]}, "run_times": {"this_property": ["r²SCAN single point with band energies, 2 runs (9 atoms, 243 k-points): 31 s (bands at 48 k-points) and 47 s (bands at 96 k-points) on 4 vCPUs (Intel Xeon).", "r²SCAN single point with band energies (9 atoms, 243 k-points, bands at 320 k-points): 15 s on 16 vCPUs (AMD EPYC).", "BoltzTraP2, band interpolation and Boltzmann transport, 2 runs (9 atoms, 4 bands): 2 s (48 irreducible k-points) and 3 s (96 irreducible k-points) on 4 vCPUs (AMD EPYC).", "Together these used 9.5 vCPU-minutes."]}}